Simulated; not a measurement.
{"formula": "Ba3ZnPtO6", "space_group": "R-3c", "property": "point defect", "of": {"defect": "Zn vacancy"}, "method": {"name": "HSE06 supercell at one k-point, with the atoms held where r²SCAN left them after a search in PBEsol, and corrected for its size", "program": "VASP 6.6.1, with our DFT code for the band gap and the permittivities, and pydefect 0.10.1 for the correction"}, "notes": ["Charges from +2 to −2 were calculated, in a supercell of 66 atoms whose images lie 10.1 Å apart. There, at one mean-value k-point, away from Γ, VASP relaxed 28 defect structures with PBEsol, and then, with r²SCAN, the best at each charge that the defect held. A relaxation stops, often at its first step in the second functional, once it is predicted to gain under 4 meV more in the first or 8 meV in the second, and that gain is counted. One that runs out of steps may have up to 50 meV left. The size correction (after Kumagai and Oba) uses a static permittivity of 15.1 to 15.2 by axis.", "At a charge of 0 or above, the vacancy's holes can bond the anions around it in many ways. So further starting structures brought those anions together, or moved one towards the empty site. The most promising new structures, if any, were also relaxed in r²SCAN, and count where it finds them clearly lower. A still lower one isn't ruled out.", "Each charge's spin was chosen at a k-point that splits degenerate levels, and in PBEsol unless another came close there, so a higher one may be the true one.", "In such a compound of Pt, HSE06's gap may be too wide as well as too narrow, and the levels' depths err with it.", "The remaining notes are on the crystal's structure and ground state.", "In our tests on compounds of Rh, Ir, Pd, Pt or Au with oxygen or a halogen, the gap in r²SCAN was typically 30 to 50% narrower than HSE06's, which may itself be too wide.", "With spin–orbit coupling a gap in r²SCAN is usually too narrow, so it needn't be nearer the real one than the gap without."], "caution": "Some of these results are doubtful; see the notes after them.", "values": {"host_band_gap_eV": 4.31, "stable_charges": [0, -1, -2], "further_charges_may_be_stable": true, "transition_levels": [{"charges": "0/-1", "above_valence_band_eV": 0.66, "below_conduction_band_eV": 3.65}, {"charges": "-1/-2", "above_valence_band_eV": 1.08, "below_conduction_band_eV": 3.23}]}, "structure": {"cell": {"a": 10.118, "c": 11.49}, "sites": [["Ba", "18e", 0.3621, 0, 0.25], ["Zn", "6a", 0, 0, 0.25], ["Pt", "6b", 0, 0, 0], ["O", "36f", 0.0161, 0.1619, 0.3856]], "relaxed_in": "r²SCAN", "starting_structure": "a guess, made by putting other elements into another crystal's structure, and relaxing or resizing it with learned potentials"}, "ground_state": {"method": "r²SCAN", "program": "our DFT code", "energy_above_hull_meV_per_atom": 0, "magnetic_order": "none"}, "notes_on_the_results": {"notes": ["VASP then ran HSE06 on four of the defect's structures and on the perfect cell, with the atoms held. Those are the states that were stable in r²SCAN or might become so, and the hybrid hasn't tested any other charge. The valence-band top is the perfect cell's highest level, moved by r²SCAN's step from its k-point to the true top, and the gap of 4.3 eV is HSE06's by our DFT code. These values leave out spin–orbit coupling, which narrows the ground state's gap by 0.10 eV.", "As the Fermi level rises through the gap, the defect's charge goes from 0 to −1, then −2. (0/−1) lies 0.66 eV above the valence-band top and 3.65 eV below the conduction-band bottom. (−1/−2) lies 1.08 eV above the valence-band top and 3.23 eV below the conduction-band bottom. No positive state was found to be stable in the gap.", "Counting from the valence-band top, the study from r²SCAN's energies, in the same gap, has (0/−1) at 1.06 eV; (−1/−2) at 1.43 eV.", "At a charge of −2, its 6 nearest O (at first 2.21 Å away) move about 0.25 Å outwards. At a charge of −1, with one unpaired electron and 85% of the atoms' spin on one Pt and two O, its 6 nearest O (at first 2.21 Å away) move about 0.2 Å outwards. At a charge of 0, with two unpaired electrons and 77% of the atoms' spin on two Pt and three O, its 6 nearest O (at first 2.21 Å away) move about 0.2 Å outwards.", "At a charge of 0, HSE06 leaves a force of 0.8 eV/Å, net of any in the perfect cell, on an atom, so that state might gain up to some tenths of an eV by relaxing.", "The study in r²SCAN has these doubts, which the hybrid hasn't tested. With the Fermi level at the conduction-band bottom, Pt on Zn's site and a distant vacancy of Pt together cost 5.0 eV less, so there this vacancy may turn into such a pair."], "on_the_method": {"known_error": "This sort of defect wasn't checked systematically, but donors' levels deeper than 0.1 eV were 0.3 eV from measured ones on average, and anion vacancies' 0.5 eV."}}, "run_times": {"this_property": ["Our DFT code, r²SCAN single point (22 atoms, 32 k-points): 15 s on 4 vCPUs (Intel Xeon).", "Our DFT code, HSE06 single point with band energies (22 atoms, 3×3×3 k-mesh, bands at 1 k-point): 57 s on 16 vCPUs (Intel Xeon).", "Our DFT code, r²SCAN single point with band energies (22 atoms, 54 k-points, bands at 4 k-points): 23 s on 4 vCPUs (Intel Xeon).", "Our DFT code, r²SCAN DFPT Γ-point phonons, permittivity and Born charges with their ground state (22 atoms, 32 k-points, further k-points of its own for the field's response): 36 s on 16 vCPUs (AMD EPYC).", "pydefect, finite-size charge corrections, 36 runs: 1 to 6 s each on 4 vCPUs, summing to 1.7 min.", "Its runs, timed or not, include those on the perfect crystal, and the semilocal search for the defect's structures."]}}